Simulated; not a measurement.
{"formula": "Li5CrCl8", "space_group": "Cmmm", "property": "magnetic ground state among collinear orders", "method": {"name": "r²SCAN+U (U = 1 eV on Cr)", "program": "dft", "known_error": "On oxides and halides with a U in our tests, it told rightly whether a magnet has a net moment or is an antiferromagnet in 158 of 184, missed measured ordered moments by 0.3 μB on average, and gave an order to 10 of 11 that really have none. Its competing phases and elements may have used one too. Put on one zero, their energies agreed within 0.13 meV per atom in nine of ten, but about one magnetic run in fifty ended in another state."}, "notes": ["The moments are spins alone, and a site's is that within a sphere whose radius is about 0.4 of its atom's shortest bond.", "In our tests on five chlorides and bromides, the gap in r²SCAN with a U was up to 1.5 eV too narrow."], "caution": "Some of these results are doubtful; see the notes after them.", "values": {"magnetic_order": "ferromagnetic", "kind_of_order_is_decided_in_this_method": false, "net_moment_μB_per_formula_unit": 3.0, "magnetisation_T": 0.13, "site_moments_μB": {"Cr": 2.75}, "list_of_orders": [{"order": "spins opposed in none of the Cr–Cr pairs at 6.24 Å and half at 7.23 Å", "energy_meV_per_magnetic_atom": -0.1}, {"order": "spins opposed in half of the Cr–Cr pairs at 6.24 Å and all at 7.23 Å", "energy_meV_per_magnetic_atom": 0.0}, {"order": "parallel spins", "energy_meV_per_magnetic_atom": 0}, {"order": "spins opposed in half of the Cr–Cr pairs at 6.24 Å and half at 7.23 Å", "energy_meV_per_magnetic_atom": 0.0}, {"order": "spins opposed in all of the Cr–Cr pairs at 6.24 Å and half at 7.23 Å", "energy_meV_per_magnetic_atom": 0.2}]}, "structure": {"cell": {"a": 7.239, "b": 10.158, "c": 7.229}, "sites": [["Li", "2a", 0, 0, 0], ["Li", "8m", 0.25, 0.25, 0.233], ["Cr", "2d", 0, 0, 0.5], ["Cl", "4i", 0, 0.2482, 0], ["Cl", "4j", 0, 0.233, 0.5], ["Cl", "8o", 0.2303, 0, 0.2683]], "relaxed_in": "r²SCAN+U (U = 1 eV on Cr)", "starting_structure": "a calculated one from the Materials Project"}, "ground_state": {"method": "r²SCAN+U", "program": "dft", "energy_above_hull_meV_per_atom": 0}, "notes_on_the_results": {"notes": ["By their coarse meshes of k-points, the list's energies can be several meV off.", "The lowest orders that were compared lie within 1 meV per magnetic atom of each other, so in this method the crystal would order only below about 10 K, if at all, unless other pairs of spins couple more strongly.", "The magnetic order is undecided, since the lowest states are too close to rank with confidence. One of them has opposed spins and no net moment, and the values are for another.", "No state is clearly lower than this one, of those found from seven collinear starts. The list's distances and energies, per Cr, are from rougher runs with fewer k-points, on the structure relaxed from parallel spins. With the full k-points, and relaxed only where that promised a gain, the best other state lies 0.1 meV per Cr lower. That is so slight that parallel spins are shown by convention. The gap depends on the order: in r²SCAN+U and on the same k-points, another state, with opposed spins and no net moment, has a gap that is 0.07 eV wider. In the rougher runs, an opposed order at 0.0 meV per Cr has a gap in r²SCAN+U that is 0.17 eV wider than parallel spins'. The list leaves out further states, from +0.4 up."]}}